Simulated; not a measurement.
{"material": "amorphous SiO₂/largely crystalline HfO₂ with an oxide layer of 50% Bi and 50% Ge", "family": "dipole layers between amorphous silica and largely crystalline hafnia", "design": {"dopant": "Ge", "codopant": "Bi", "share": 50}, "added_cations_1e14_per_cm2": {"Bi": 3.63, "Ge": 3.63}, "method": "Learned potentials made this structure. NEP89 quenched the two films, and PET-MAD relaxed them, and then, with every mass set to 25 u, melted the middle of the stack at 5000 K, held it at 3200 K for 4.5 ps, cooled it to 1400 K in 9 ps and then to 100 K, and relaxed it. r²SCAN at 500 eV (PAW, Γ point, dipole correction) then relaxed it for up to 12 steps, towards 0.12 eV/Å. Atoms tagged 0 stayed where the potentials put them, and those tagged 2 moved as one body. The undoped stacks' and crystalline oxides' values were calculated beforehand in the DFT code, with the same PAW files. A threshold shift is the vacuum step of a blank, which is the same stack with a layer of HfO₂, less this stack's.", "check_against_measurements": "This method missed its check: for six elements, differences between mean shifts were 0.32 V off, where 0.25 was allowed and predicting no change gives 0.44. That supports a large change's direction, and not its size. The other quantities are unchecked. No measured shift was compared for Bi. No measured shift was compared for Ge.", "limits": "There is no silicon channel, gate metal or fixed charge, and the layer was put at the interface by hand. The potentials have no explicit long-range electrostatics. PET-MAD's energies favour large dipoles more than r²SCAN's do, so it probably exaggerates differences between layers. The slab's free faces can set its gap. The melt's height is fixed by an assumed volume for each oxide, which the added thickness mostly repeats.", "note": "This is one small glass. Its step scatters from glass to glass by 0.6 to 1.2 V, depending on the layer, so only the mean of many is a prediction. A state's shares are as the DFT code divides it among the atoms, and another division would give other shares.", "zero_of_the_shifts": "The blank only adds HfO₂ to HfO₂, which should shift nothing, yet its vacuum step lies 0.26 ± 0.05 V from that of the stack with no layer, for an unknown cause. So the zero of these shifts is unsure by about that much, and those from the blank were mostly more negative than the measured ones.", "threshold_shift_of_all_cells_V": {"mean": -0.493, "standard_error": 0.067, "cells": 128, "mean_from_the_stack_with_no_layer": -0.228}, "r2SCAN": {"vacuum_step_hafnia_less_silica_eV": -0.669, "slab_gap_eV": 2.936, "highest_filled_state_shares": {"O": 0.8, "Si": 0.0, "Hf": 0.05, "Bi": 0.14, "Ge": 0.0}, "lowest_empty_state_shares": {"O": 0.42, "Si": 0.02, "Hf": 0.0, "Bi": 0.55, "Ge": 0.0}, "threshold_shift_V": -0.669, "largest_force_left_eV_per_angstrom": 0.102, "dopants": {"Bi": {"effective_coordination_number": 4.17, "oxygen_bond_angstrom": 2.222, "share_of_its_oxygens_on_Si": 0.25, "share_of_its_oxygens_on_Hf": 0.69}, "Ge": {"effective_coordination_number": 3.98, "oxygen_bond_angstrom": 1.743, "share_of_its_oxygens_on_Si": 0.47, "share_of_its_oxygens_on_Hf": 0.33}}, "Si_O_Si_bridges": 41, "oxygens_on_one_Si": 14, "O_O_bonds": 0}, "structure_from_the_learned_potentials": {"cell_angstrom": [10.5, 10.5, 30.0], "elements": "O Si O O O O Si O O O Si O O O Si O O Si O Si O Si O O O Si O Si Si O Si Si O O O O Si O O O O O Si O O O O O Si Si Si Si O O O O O O O O Si O O Si Si Si O O Si O Si O Hf O O O Hf Hf Hf O O O Hf Hf O O O Hf Hf O O Hf O O O O Hf O O Hf Hf Hf O O O O O O Hf O Hf O O O O O Hf O Hf Hf O Hf O Hf O O O O O O Hf O Hf O O O O O Hf Hf O O O O O O Bi O Ge O O Ge O O O O Ge Ge Bi O O Bi Bi O O O", "tags": "1010111101100101101110101000101111011100001000010010101001000001011011002222222111221221121211111221122211222111212121212121212122112212121112111111111111111111111111", "positions_angstrom": [[9.326, 2.868, 13.022], [9.276, 6.598, 9.043], [1.446, 10.077, 10.402], [2.996, 5.014, 5.326], [8.956, 2.928, 10.25], [5.8, 6.959, 14.366], [4.501, 7.27, 17.331], [7.032, 7.505, 12.138], [1.563, 6.036, 7.057], [8.724, 6.31, 10.514], [0.263, 0.416, 11.111], [9.256, 2.443, 7.611], [2.486, 1.594, 9.051], [6.047, 9.785, 14.87], [8.118, 1.306, 7.5], [9.316, 0.312, 10.383], [2.604, 2.627, 13.442], [5.619, 5.34, 8.597], [4.893, 1.152, 13.417], [2.824, 0.385, 10.05], [8.699, 5.487, 12.944], [3.418, 9.474, 7.58], [4.764, 8.958, 12.86], [8.483, 7.932, 8.525], [7.517, 1.465, 11.91], [4.455, 5.193, 6.029], [5.246, 6.572, 5.667], [1.819, 4.564, 6.394], [8.139, 1.826, 13.458], [4.248, 5.209, 7.687], [4.701, 10.149, 14.048], [0.057, 3.253, 10.39], [4.739, 3.913, 15.453], [0.187, 4.493, 11.469], [0.328, 7.123, 8.99], [2.946, 4.98, 10.765], [5.571, 7.543, 12.91], [3.676, 3.331, 18.348], [0.644, 3.569, 8.898], [4.739, 2.2, 7.743], [10.146, 8.079, 6.616], [4.772, 8.794, 7.005], [8.491, 6.835, 12.016], [6.522, 4.073, 8.078], [7.016, 1.912, 6.466], [3.622, 9.763, 9.183], [6.17, 6.789, 8.125], [7.309, 2.628, 14.606], [5.922, 2.996, 6.987], [5.887, 7.631, 6.752], [8.164, 1.495, 10.377], [8.675, 8.676, 7.099], [3.307, 10.216, 14.852], [8.685, 10.321, 7.148], [0.739, 1.967, 11.075], [0.257, 4.085, 6.291], [2.465, 3.141, 6.915], [1.768, 8.114, 13.75], [2.119, 8.528, 7.433], [7.323, 1.287, 8.914], [10.026, 3.853, 7.744], [3.101, 0.407, 6.847], [5.366, 3.873, 5.727], [4.444, 4.899, 11.29], [0.922, 7.451, 7.496], [9.884, 4.349, 12.912], [2.939, 5.437, 13.624], [9.201, 5.213, 8.144], [3.894, 2.104, 12.569], [5.576, 5.109, 10.173], [3.167, 1.871, 7.595], [7.318, 8.254, 6.262], [9.697, 2.349, 23.144], [8.342, 9.352, 24.605], [3.091, 5.848, 24.614], [8.342, 5.848, 24.606], [9.71, 5.847, 23.137], [7.04, 4.096, 24.243], [9.71, 9.35, 23.136], [0.88, 3.903, 18.962], [6.269, 3.59, 20.295], [7.274, 6.123, 19.902], [1.795, 7.598, 24.244], [7.047, 7.599, 24.236], [1.846, 9.165, 20.235], [8.283, 0.612, 22.654], [5.892, 2.351, 24.672], [10.22, 2.368, 18.788], [5.521, 9.635, 19.366], [3.034, 4.091, 22.663], [2.149, 4.053, 16.082], [1.787, 0.6, 24.252], [9.234, 2.3, 20.7], [4.13, 5.89, 21.036], [8.29, 9.164, 16.486], [0.865, 10.417, 17.008], [3.161, 7.561, 20.521], [0.639, 2.349, 24.674], [5.562, 4.096, 22.86], [2.013, 9.036, 15.815], [5.29, 2.318, 19.214], [4.457, 5.849, 23.142], [0.314, 4.096, 22.861], [5.902, 5.854, 24.664], [4.253, 9.366, 21.056], [9.27, 0.307, 18.703], [3.046, 7.601, 22.66], [5.561, 0.603, 22.86], [4.445, 2.35, 23.151], [4.038, 0.55, 19.032], [2.812, 0.52, 20.558], [1.788, 6.346, 19.732], [5.903, 9.347, 24.666], [9.758, 7.755, 18.967], [5.572, 7.6, 22.848], [5.98, 10.126, 17.553], [7.04, 0.602, 24.243], [8.662, 3.8, 18.539], [4.457, 9.35, 23.144], [9.49, 0.138, 16.093], [3.083, 2.352, 24.632], [8.505, 7.479, 20.52], [8.284, 4.09, 22.655], [8.031, 4.368, 20.407], [0.65, 5.852, 24.668], [1.359, 8.068, 17.563], [3.091, 9.352, 24.616], [9.538, 5.769, 21.074], [0.313, 0.603, 22.861], [3.032, 0.612, 22.665], [7.818, 3.255, 16.671], [6.258, 2.572, 17.518], [1.789, 4.096, 24.25], [8.334, 2.351, 24.623], [3.631, 7.972, 16.204], [0.324, 7.599, 22.851], [4.013, 5.76, 17.573], [8.297, 7.601, 22.65], [8.324, 0.374, 20.518], [0.425, 9.484, 18.869], [9.656, 9.398, 21.014], [0.649, 9.346, 24.667], [9.538, 2.11, 16.764], [8.773, 0.597, 14.28], [1.149, 1.091, 19.622], [7.553, 5.029, 15.933], [2.21, 6.562, 12.035], [4.596, 6.46, 12.029], [2.127, 4.077, 14.33], [4.307, 7.97, 18.832], [3.479, 1.094, 11.349], [3.759, 4.197, 16.834], [10.496, 9.15, 15.064], [9.698, 7.84, 12.415], [7.208, 9.032, 20.258], [4.706, 3.474, 12.06], [6.578, 9.043, 16.357], [0.222, 8.868, 13.378], [2.706, 4.24, 20.325], [6.468, 0.881, 20.034], [0.252, 10.422, 12.634], [6.29, 4.818, 14.315], [0.457, 6.162, 18.112], [6.078, 7.476, 16.996], [3.912, 2.276, 20.966], [0.442, 4.598, 14.091]]}, "structure_after_r2SCAN": {"cell_angstrom": [10.5, 10.5, 30.0], "elements": "O Si O O O O Si O O O Si O O O Si O O Si O Si O Si O O O Si O Si Si O Si Si O O O O Si O O O O O Si O O O O O Si Si Si Si O O O O O O O O Si O O Si Si Si O O Si O Si O Hf O O O Hf Hf Hf O O O Hf Hf O O O Hf Hf O O Hf O O O O Hf O O Hf Hf Hf O O O O O O Hf O Hf O O O O O Hf O Hf Hf O Hf O Hf O O O O O O Hf O Hf O O O O O Hf Hf O O O O O O Bi O Ge O O Ge O O O O Ge Ge Bi O O Bi Bi O O O", "tags": "1010111101100101101110101000101111011100001000010010101001000001011011002222222111221221121211111221122211222111212121212121212122112212121112111111111111111111111111", "positions_angstrom": [[9.06, 2.818, 13.023], [9.276, 6.598, 9.043], [1.327, 10.06, 10.245], [2.996, 5.014, 5.326], [8.913, 2.895, 10.245], [5.627, 6.817, 14.283], [4.132, 6.868, 17.251], [6.782, 7.363, 12.016], [1.563, 6.036, 7.057], [8.622, 6.242, 10.452], [0.207, 0.376, 11.079], [9.256, 2.443, 7.611], [2.486, 1.594, 9.051], [5.727, 9.575, 14.84], [8.118, 1.306, 7.5], [9.236, 0.285, 10.414], [2.36, 2.482, 13.364], [5.619, 5.34, 8.597], [4.61, 0.979, 13.471], [2.744, 0.34, 10.013], [8.523, 5.457, 12.9], [3.418, 9.474, 7.58], [4.493, 8.787, 12.791], [8.483, 7.932, 8.525], [7.334, 1.42, 11.833], [4.455, 5.193, 6.029], [5.246, 6.572, 5.667], [1.819, 4.564, 6.394], [7.917, 1.692, 13.405], [4.248, 5.209, 7.687], [4.39, 9.947, 14.018], [0.012, 3.223, 10.381], [4.39, 3.68, 15.309], [0.064, 4.436, 11.504], [0.328, 7.123, 8.99], [2.802, 4.788, 10.667], [5.338, 7.391, 12.83], [3.236, 2.922, 18.281], [0.644, 3.569, 8.898], [4.739, 2.2, 7.743], [10.146, 8.079, 6.616], [4.772, 8.794, 7.005], [8.275, 6.772, 11.936], [6.522, 4.073, 8.078], [7.016, 1.912, 6.466], [3.622, 9.763, 9.183], [6.17, 6.789, 8.125], [7.0, 2.392, 14.542], [5.922, 2.996, 6.987], [5.887, 7.631, 6.752], [8.098, 1.473, 10.38], [8.675, 8.676, 7.099], [2.993, 9.924, 14.821], [8.685, 10.321, 7.148], [0.677, 1.93, 11.062], [0.257, 4.085, 6.291], [2.465, 3.141, 6.915], [1.488, 7.864, 13.656], [2.119, 8.528, 7.433], [7.323, 1.287, 8.914], [10.026, 3.853, 7.744], [3.101, 0.407, 6.847], [5.366, 3.873, 5.727], [4.287, 4.741, 11.225], [0.922, 7.451, 7.496], [9.667, 4.277, 12.911], [2.705, 5.256, 13.561], [9.201, 5.213, 8.144], [3.701, 1.976, 12.578], [5.464, 5.022, 10.154], [3.167, 1.871, 7.595], [7.318, 8.254, 6.262], [9.186, 1.834, 23.059], [7.831, 8.837, 24.52], [2.58, 5.333, 24.529], [7.831, 5.333, 24.521], [9.199, 5.332, 23.052], [6.529, 3.581, 24.158], [9.199, 8.834, 23.05], [0.393, 3.446, 18.757], [5.774, 3.093, 20.242], [6.789, 5.633, 19.835], [1.284, 7.083, 24.159], [6.536, 7.084, 24.15], [1.389, 8.663, 20.096], [7.772, 0.097, 22.569], [5.381, 1.835, 24.587], [9.753, 1.898, 18.727], [5.084, 9.175, 19.309], [2.523, 3.576, 22.578], [1.856, 3.76, 16.025], [1.276, 0.085, 24.166], [8.777, 1.808, 20.648], [3.608, 5.366, 20.932], [7.917, 8.804, 16.281], [0.46, 10.067, 16.957], [2.713, 7.076, 20.417], [0.128, 1.834, 24.589], [5.052, 3.581, 22.774], [1.668, 8.733, 15.76], [4.813, 1.842, 19.137], [3.946, 5.334, 23.057], [-0.197, 3.581, 22.776], [5.391, 5.339, 24.579], [3.782, 8.868, 20.97], [8.812, -0.16, 18.609], [2.535, 7.086, 22.575], [5.05, 0.088, 22.774], [3.934, 1.835, 23.066], [3.578, 0.065, 18.949], [2.34, 0.022, 20.474], [1.382, 5.876, 19.519], [5.392, 8.832, 24.58], [9.305, 7.247, 18.849], [5.061, 7.085, 22.763], [5.59, 9.674, 17.505], [6.529, 0.086, 24.158], [8.168, 3.312, 18.52], [3.946, 8.835, 23.058], [9.118, -0.196, 15.985], [2.572, 1.836, 24.547], [8.05, 6.974, 20.421], [7.773, 3.574, 22.57], [7.524, 3.877, 20.37], [0.139, 5.337, 24.583], [0.86, 7.668, 17.389], [2.58, 8.836, 24.531], [9.064, 5.27, 20.985], [-0.198, 0.088, 22.775], [2.521, 0.097, 22.58], [7.345, 2.889, 16.664], [5.714, 2.215, 17.398], [1.278, 3.581, 24.165], [7.823, 1.835, 24.538], [3.217, 7.562, 16.147], [-0.187, 7.084, 22.766], [3.757, 5.337, 17.51], [7.786, 7.086, 22.565], [7.872, -0.115, 20.44], [-0.053, 9.007, 18.773], [9.197, 8.894, 20.911], [0.138, 8.831, 24.582], [9.045, 1.718, 16.711], [8.574, 0.411, 14.12], [0.678, 0.62, 19.575], [7.198, 4.717, 15.998], [1.988, 6.341, 11.959], [4.374, 6.282, 11.99], [1.897, 3.911, 14.288], [3.89, 7.522, 18.753], [3.342, 0.962, 11.357], [3.473, 3.792, 16.78], [10.2, 8.93, 14.915], [9.403, 7.884, 12.251], [6.754, 8.55, 20.203], [4.537, 3.329, 12.042], [6.199, 8.663, 16.253], [0.027, 8.752, 13.243], [2.177, 3.762, 20.226], [6.034, 0.419, 19.925], [0.285, 10.323, 12.58], [6.026, 4.642, 14.318], [0.03, 5.712, 17.919], [5.7, 7.096, 16.892], [3.413, 1.789, 20.865], [0.214, 4.491, 14.1]]}, "run_times": ["melt and quench of 2 cells with the learned potential PET-MAD, 64 runs (166 atoms): 2,166 to 7,622 s each on 4 vCPUs (AMD EPYC, Intel Xeon).", "r²SCAN relaxation, 128 runs (166 atoms): 136 to 1,329 s each on 16 vCPUs (AMD EPYC, Intel Xeon).", "HSE06 single point, 4 runs (166 atoms): 404 to 640 s each on 16 vCPUs (AMD EPYC, Intel Xeon)."]}